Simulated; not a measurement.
{"formula": "SrMg5Bi4", "space_group": "P-3m1", "property": "infrared spectrum", "method": {"name": "r²SCAN+rVV10, from the harmonic vibrations at Γ and the Born charges, with the response to a field in r²SCAN", "program": "dft", "known_error": "In our tests of r²SCAN on 200 measured infrared and Raman lines of 41 crystals, half of the frequencies were within 1.6% and nine in ten within 7%, soft ones worst, but no intensity was compared with a measurement."}, "notes": ["By symmetry, the optical modes are 4A1g + 4Eg, seen in Raman spectra alone; and 5A2u + 5Eu, seen in infrared spectra alone.", "Only a few kinds of bond are examined in naming a mode's motion, so it may also stretch others.", "The lines are at their harmonic, transverse frequencies. Stability away from Γ wasn't calculated. Intensities are areas, averaged over directions and for a mole of the formula as it's written. A relative one has the largest as 100, and is null where symmetry forbids the line. Brackets give the direction of the field that is absorbed. Only the main shares of the kinetic energy are given.", "The remaining notes are on the crystal's structure and ground state.", "Without spin–orbit coupling, the gap in r²SCAN+rVV10 of a compound of Pb, Bi or Po can be far wider than the real one, as it is in PbTe and Bi₂Te₃.", "With spin–orbit coupling a gap in r²SCAN+rVV10 is usually too narrow, so it needn't be nearer the real one than the gap without."], "caution": "Some of these results are doubtful; see the notes after them.", "values": {"infrared_active_lines": 10, "strongest_line_cm-1": 199, "its_intensity_km_per_mol": 1150, "total_intensity_km_per_mol": 3437, "highest_polar_longitudinal_frequency_cm-1": 243, "lines": [{"frequency_cm-1": 36, "symmetry": "Eg", "relative_intensity": null, "raman_active": true, "kinetic_energy": "Bi 91%"}, {"frequency_cm-1": 39, "symmetry": "Eu (⊥ c)", "relative_intensity": 1, "raman_active": false, "kinetic_energy": "Bi 78%"}, {"frequency_cm-1": 58, "symmetry": "Eg", "relative_intensity": null, "raman_active": true, "kinetic_energy": "Bi 94%"}, {"frequency_cm-1": 60, "symmetry": "A1g", "relative_intensity": null, "raman_active": true, "kinetic_energy": "Bi 92%"}, {"frequency_cm-1": 74, "symmetry": "A2u (∥ c)", "relative_intensity": 0, "raman_active": false, "kinetic_energy": "Bi 89%"}, {"frequency_cm-1": 87, "symmetry": "A1g", "relative_intensity": null, "raman_active": true, "kinetic_energy": "Bi 99%"}, {"frequency_cm-1": 100, "symmetry": "Eu (⊥ c)", "relative_intensity": 17, "raman_active": false, "kinetic_energy": "Sr 82%, Bi 16%"}, {"frequency_cm-1": 118, "symmetry": "Eu (⊥ c)", "relative_intensity": 85, "raman_active": false, "kinetic_energy": "Mg 89%", "motion": "stretches Mg–Bi"}, {"frequency_cm-1": 121, "symmetry": "A2u (∥ c)", "relative_intensity": 47, "raman_active": false, "kinetic_energy": "Sr 67%, Bi 22%"}, {"frequency_cm-1": 167, "symmetry": "A2u (∥ c)", "relative_intensity": 28, "raman_active": false, "kinetic_energy": "Mg 87%", "motion": "stretches Mg–Bi"}, {"frequency_cm-1": 199, "symmetry": "Eg", "relative_intensity": null, "raman_active": true, "kinetic_energy": "Mg 91%", "motion": "stretches Mg–Bi"}, {"frequency_cm-1": 199, "symmetry": "Eu (⊥ c)", "relative_intensity": 100, "raman_active": false, "kinetic_energy": "Mg 91%", "motion": "stretches Mg–Bi"}, {"frequency_cm-1": 211, "symmetry": "A1g", "relative_intensity": null, "raman_active": true, "kinetic_energy": "Mg 99%", "motion": "stretches Mg–Bi"}, {"frequency_cm-1": 217, "symmetry": "A2u (∥ c)", "relative_intensity": 3, "raman_active": false, "kinetic_energy": "Mg 95%", "motion": "stretches Mg–Bi"}, {"frequency_cm-1": 225, "symmetry": "Eg", "relative_intensity": null, "raman_active": true, "kinetic_energy": "Mg 94%", "motion": "stretches Mg–Bi"}, {"frequency_cm-1": 225, "symmetry": "Eu (⊥ c)", "relative_intensity": 8, "raman_active": false, "kinetic_energy": "Mg 94%", "motion": "stretches Mg–Bi"}, {"frequency_cm-1": 238, "symmetry": "A2u (∥ c)", "relative_intensity": 10, "raman_active": false, "kinetic_energy": "Mg 95%", "motion": "stretches Mg–Bi"}, {"frequency_cm-1": 239, "symmetry": "A1g", "relative_intensity": null, "raman_active": true, "kinetic_energy": "Mg 92%", "motion": "stretches Mg–Bi"}]}, "structure": {"cell": {"a": 4.723, "c": 15.323}, "sites": [["Sr", "1a", 0, 0, 0], ["Mg", "1b", 0, 0, 0.5], ["Mg", "2d", "1/3", "2/3", 0.1981], ["Mg", "2d", "1/3", "2/3", 0.6747], ["Bi", "2d", "1/3", "2/3", 0.3935], ["Bi", "2d", "1/3", "2/3", 0.8673]], "relaxed_in": "r²SCAN+rVV10", "starting_structure": "a calculated one, made by putting other elements into a structure from the Materials Project or the Crystallography Open Database and relaxing it with the learned potential PET-OMat"}, "ground_state": {"method": "r²SCAN+rVV10", "program": "dft", "energy_above_hull_meV_per_atom": 4, "magnetic_order": "none"}, "notes_on_the_results": {"notes": ["The second strongest line, at 118 cm⁻¹, is 85% as strong as the strongest, so a small error could make them change places.", "The Born charges, as means over directions and each element's atoms, are 2.66 for Sr, 2.00 for Mg and −3.17 for Bi. A line's dipole needn't follow from the mean Born charges, since their principal values run from 2.19 to 3.62 for Sr and from 1.47 to 3.34 for Mg.", "Spin–orbit coupling closes the gap in r²SCAN+rVV10, so these values, which leave it out, may be far off."]}, "run_times": {"this_property": ["r²SCAN+rVV10 finite-difference Γ-point phonons with their ground state (10 atoms, 144 k-points): 58 s on 16 vCPUs (AMD EPYC).", "r²SCAN DFPT permittivity and Born charges with their ground state (10 atoms, 144 k-points, 864-point k-mesh for the density and further k-points of its own for the field's response): 2.0 min on 16 vCPUs (AMD EPYC).", "Together these used 47 vCPU-minutes."]}}